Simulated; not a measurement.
{"series": "Core levels of the products of the adsorption of the hydrides of Si, P, S and Cl on AlN(10-10), with one NH₂ on each top Al and one H on each top N", "what_changes": "the element", "about": "These values are gathered from the members' own records, and the series may have further members that aren't given here. A pair of members is compared in the methods that have both. The methods disagree on it if two put it in opposite orders, each by more than any stated margin, and it's otherwise too close to tell if one is within that margin. Signs are counted likewise. A percentage is null where the mean size is within the margin. Agreement between methods doesn't show that they're right.", "quantities": [{"quantity": "shift of the named atom's line from the free molecule's, in eV", "methods_and_checks": ["Plane-wave PAW DFT in VASP 6.6.1, as the difference of total energies with and without a core hole, corrected on a surface for the hole's periodic images. Each functional takes the same structure, which r²SCAN+rVV10 in our DFT code relaxed, mostly from a learned potential's proposal. Each element's binding energies are tied to one measured line, so the functionals' agreement on their size shows little, and it's their changes between members that test them. The runs have a frozen core, and on our test molecules r²SCAN's 2p shifts of Al, Si, P and S were on average 6 to 7% larger than all-electron PySCF's, by up to 0.6 eV, and some metals' were off by as large a share or more. A small shift whose initial- and final-state parts nearly cancel can be off by a larger one. A member with unlike atoms of an element gives the sort that its note names. Unless the quantity names an element, that atom can be of another element from one member to the next, as the one that binds comes first. Outside metals each face has its own zero, its vacuum level, so a change of binding energy between faces includes that of their potentials, and spectra wouldn't show it as it stands. Members can differ in their site and coverage, and their own records have the known errors."], "members": [{"member": "H2S", "note": "2p3/2 of S in SH (which has no bond to the surface), bonded to H; counted from free H2S's S bonded to 2 H; its sort is unchecked against measurements", "r²SCAN": -5.42, "HSE06": -5.46, "PBEsol": -5.29}, {"member": "HCl", "note": "2p3/2 of Cl (which has no bond to the surface); counted from free HCl's Cl bonded to H; its sort is unchecked against measurements", "r²SCAN": -6.09, "HSE06": -6.15, "PBEsol": -5.99}], "agreement": {"margin": 0.1, "all methods": {"on_each_member's_sign": {"agree": 2, "disagree": 0}, "on_each_pair's_order": {"agree": 1, "disagree": 0}}, "HSE06 against r²SCAN": {"on_each_member's_sign": {"agree": 2, "disagree": 0}, "on_each_pair's_order": {"agree": 1, "disagree": 0}, "mean_difference": -0.05, "mean_absolute_difference_as_percent_of_the_mean_size": 0.9, "mean_absolute_difference_in_changes_between_members_as_percent_of_their_mean_size": 3.0}, "PBEsol against r²SCAN": {"on_each_member's_sign": {"agree": 2, "disagree": 0}, "on_each_pair's_order": {"agree": 1, "disagree": 0}, "mean_difference": 0.115, "mean_absolute_difference_as_percent_of_the_mean_size": 2.0, "mean_absolute_difference_in_changes_between_members_as_percent_of_their_mean_size": 4.5}}}, {"quantity": "shift from the substrate's own line, of a surface atom that the species has changed, in eV", "methods_and_checks": ["Plane-wave PAW DFT in VASP 6.6.1, as the difference of total energies with and without a core hole, corrected on a surface for the hole's periodic images. Each functional takes the same structure, which r²SCAN+rVV10 in our DFT code relaxed, mostly from a learned potential's proposal. Each element's binding energies are tied to one measured line, so the functionals' agreement on their size shows little, and it's their changes between members that test them. The runs have a frozen core, and on our test molecules r²SCAN's 2p shifts of Al, Si, P and S were on average 6 to 7% larger than all-electron PySCF's, by up to 0.6 eV, and some metals' were off by as large a share or more. A small shift whose initial- and final-state parts nearly cancel can be off by a larger one. A member with unlike atoms of an element gives the sort that its note names. Unless the quantity names an element, that atom can be of another element from one member to the next, as the one that binds comes first. Outside metals each face has its own zero, its vacuum level, so a change of binding energy between faces includes that of their potentials, and spectra wouldn't show it as it stands. Members can differ in their site and coverage, and their own records have the known errors."], "members": [{"member": "H2S", "note": "1s of surface N bonded to 3 H and Al; its sort is unchecked against measurements", "r²SCAN": 2.98, "HSE06": 2.97, "PBEsol": 2.76}, {"member": "HCl", "note": "1s of surface N bonded to 3 H and Al; its sort is unchecked against measurements", "r²SCAN": 3.16, "HSE06": 3.13, "PBEsol": 2.93}], "agreement": {"margin": 0.1, "all methods": {"on_each_member's_sign": {"agree": 2, "disagree": 0}, "on_each_pair's_order": {"agree": 1, "disagree": 0}}, "HSE06 against r²SCAN": {"on_each_member's_sign": {"agree": 2, "disagree": 0}, "on_each_pair's_order": {"agree": 1, "disagree": 0}, "mean_difference": -0.02, "mean_absolute_difference_as_percent_of_the_mean_size": 0.7, "mean_absolute_difference_in_changes_between_members_as_percent_of_their_mean_size": 11.1}, "PBEsol against r²SCAN": {"on_each_member's_sign": {"agree": 2, "disagree": 0}, "on_each_pair's_order": {"agree": 1, "disagree": 0}, "mean_difference": -0.225, "mean_absolute_difference_as_percent_of_the_mean_size": 7.3, "mean_absolute_difference_in_changes_between_members_as_percent_of_their_mean_size": 5.6}}}]}